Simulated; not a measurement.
{"formula": "C10H15NO2S", "space_group": "P2_1", "property": "electric field gradients and quadrupole couplings", "method": {"name": "r²SCAN+rVV10", "program": "dft", "known_error": "In our tests on 74 crystals, 83 quadrupole couplings of various elements lay typically 10% from the measured ones, and within 25% four times in five, though small ones can be far off."}, "notes": ["The gradients are for atoms at rest. Vzz is the tensor's principal value of largest size. A coupling is the size of eQVzz/h, for the isotope's tabulated quadrupole moment Q (Stone, IAEA, INDC(NDS)-0833, 2021). A site's number counts its element's sites in the structure's order.", "Our tests had no ²H, and no ¹⁴N in a molecule. Where water or a CH₃, NH₃ or NH₄ group turns, a measured coupling is an average, and can be far smaller.", "The remaining notes are on the crystal's structure and ground state.", "In a crystal of molecules, the gap in r²SCAN+rVV10 was typically 35 to 45% narrower than by G₀W₀ in our tests."], "caution": "Some of these results are doubtful; see the notes after them.", "values": {"sites": {"C1": {"Vzz_1e21_V_per_m2": 1.2, "asymmetry": 0.59}, "C2": {"Vzz_1e21_V_per_m2": -0.68, "asymmetry": 0.76}, "C3": {"Vzz_1e21_V_per_m2": 5.25, "asymmetry": 0.2}, "C4": {"Vzz_1e21_V_per_m2": -0.86, "asymmetry": 0.94}, "C5": {"Vzz_1e21_V_per_m2": 0.56, "asymmetry": 0.36}, "C6": {"Vzz_1e21_V_per_m2": 0.8, "asymmetry": 0.37}, "C7": {"Vzz_1e21_V_per_m2": 1.32, "asymmetry": 0.73}, "C8": {"Vzz_1e21_V_per_m2": 0.8, "asymmetry": 0.33}, "C9": {"Vzz_1e21_V_per_m2": 0.73, "asymmetry": 0.39}, "C10": {"Vzz_1e21_V_per_m2": 2.27, "asymmetry": 0.35}, "H1": {"Vzz_1e21_V_per_m2": 2.82, "asymmetry": 0.01, "isotope": "2H", "quadrupole_coupling_size_MHz": 0.195, "highest_NQR_line_MHz": 0.146}, "H2": {"Vzz_1e21_V_per_m2": 2.78, "asymmetry": 0.01, "isotope": "2H", "quadrupole_coupling_size_MHz": 0.192, "highest_NQR_line_MHz": 0.144}, "H3": {"Vzz_1e21_V_per_m2": 2.68, "asymmetry": 0.02, "isotope": "2H", "quadrupole_coupling_size_MHz": 0.185, "highest_NQR_line_MHz": 0.14}, "H4": {"Vzz_1e21_V_per_m2": 2.66, "asymmetry": 0.02, "isotope": "2H", "quadrupole_coupling_size_MHz": 0.184, "highest_NQR_line_MHz": 0.139}, "H5": {"Vzz_1e21_V_per_m2": 2.75, "asymmetry": 0.04, "isotope": "2H", "quadrupole_coupling_size_MHz": 0.19, "highest_NQR_line_MHz": 0.144}, "H6": {"Vzz_1e21_V_per_m2": 2.78, "asymmetry": 0.01, "isotope": "2H", "quadrupole_coupling_size_MHz": 0.192, "highest_NQR_line_MHz": 0.145}, "H7": {"Vzz_1e21_V_per_m2": 2.79, "asymmetry": 0.03, "isotope": "2H", "quadrupole_coupling_size_MHz": 0.193, "highest_NQR_line_MHz": 0.146}, "H8": {"Vzz_1e21_V_per_m2": 2.73, "asymmetry": 0.03, "isotope": "2H", "quadrupole_coupling_size_MHz": 0.189, "highest_NQR_line_MHz": 0.143}, "H9": {"Vzz_1e21_V_per_m2": 2.75, "asymmetry": 0.02, "isotope": "2H", "quadrupole_coupling_size_MHz": 0.19, "highest_NQR_line_MHz": 0.144}, "H10": {"Vzz_1e21_V_per_m2": 2.75, "asymmetry": 0.03, "isotope": "2H", "quadrupole_coupling_size_MHz": 0.19, "highest_NQR_line_MHz": 0.144}, "H11": {"Vzz_1e21_V_per_m2": 2.76, "asymmetry": 0.01, "isotope": "2H", "quadrupole_coupling_size_MHz": 0.191, "highest_NQR_line_MHz": 0.143}, "H12": {"Vzz_1e21_V_per_m2": 2.86, "asymmetry": 0.04, "isotope": "2H", "quadrupole_coupling_size_MHz": 0.198, "highest_NQR_line_MHz": 0.15}, "H13": {"Vzz_1e21_V_per_m2": 2.71, "asymmetry": 0.02, "isotope": "2H", "quadrupole_coupling_size_MHz": 0.187, "highest_NQR_line_MHz": 0.142}, "H14": {"Vzz_1e21_V_per_m2": 2.75, "asymmetry": 0.01, "isotope": "2H", "quadrupole_coupling_size_MHz": 0.19, "highest_NQR_line_MHz": 0.143}, "H15": {"Vzz_1e21_V_per_m2": 2.76, "asymmetry": 0.03, "isotope": "2H", "quadrupole_coupling_size_MHz": 0.191, "highest_NQR_line_MHz": 0.144}, "O1": {"Vzz_1e21_V_per_m2": 11.6, "asymmetry": 0.1, "isotope": "17O", "quadrupole_coupling_size_MHz": 7.19, "highest_NQR_line_MHz": 2.15}, "O2": {"Vzz_1e21_V_per_m2": 11.7, "asymmetry": 0.09, "isotope": "17O", "quadrupole_coupling_size_MHz": 7.25, "highest_NQR_line_MHz": 2.17}, "N": {"Vzz_1e21_V_per_m2": -6.34, "asymmetry": 0.5, "Vzz_axis": "at 38° to its shortest bond (to C)", "isotope": "14N", "quadrupole_coupling_size_MHz": 3.13, "highest_NQR_line_MHz": 2.75}, "S": {"Vzz_1e21_V_per_m2": 3.4, "asymmetry": 0.7, "isotope": "33S", "quadrupole_coupling_size_MHz": 5.71, "highest_NQR_line_MHz": 3.08}}}, "structure": {"cell": {"a": 7.867, "b": 7.268, "c": 8.736, "beta": 94.41}, "sites": [["C", "2a", 0.0147, -0.008, 0.2838], ["C", "2a", 0.1021, 0.5313, 0.8631], ["C", "2a", 0.1113, 0.5, 0.5971], ["C", "2a", 0.1485, 0.7369, 0.8577], ["C", "2a", 0.2555, 0.226, 0.808], ["C", "2a", 0.272, 0.4341, 0.8294], ["C", "2a", 0.2699, 0.7457, 0.7265], ["C", "2a", 0.2841, 0.5411, 0.6763], ["C", "2a", 0.4222, 0.4727, 0.9454], ["C", "2a", 0.414, 0.4935, 0.5643], ["H", "2a", 0.0489, 0.4876, 0.9687], ["H", "2a", 0.0352, 0.8213, 0.8324], ["H", "2a", 0.0746, 0.8563, 0.2845], ["H", "2a", 0.117, 0.0926, 0.3047], ["H", "2a", 0.1583, 0.1843, 0.7187], ["H", "2a", 0.2112, 0.7833, 0.9666], ["H", "2a", 0.2236, 0.1627, 0.9157], ["H", "2a", 0.2203, 0.8327, 0.6313], ["H", "2a", 0.3773, 0.1673, 0.7799], ["H", "2a", 0.4024, 0.404, 0.0536], ["H", "2a", 0.3966, 0.7953, 0.7655], ["H", "2a", 0.4411, 0.6183, 0.9698], ["H", "2a", 0.4706, 0.358, 0.5855], ["H", "2a", 0.5146, 0.595, 0.5558], ["H", "2a", 0.4606, 0.9192, 0.0979], ["O", "2a", 0.3004, 0.6527, 0.2976], ["O", "2a", 0.3125, 0.3137, 0.3021], ["N", "2a", 0.0921, 0.4735, 0.4517], ["S", "2a", 0.2856, 0.4837, 0.3825]], "relaxed_in": "r²SCAN+rVV10", "starting_structure": "a measured one from the Crystallography Open Database"}, "ground_state": {"method": "r²SCAN+rVV10", "program": "dft", "energy_above_hull_meV_per_atom": 166, "magnetic_order": "none"}, "notes_on_the_results": {"notes": ["By Löwdin's projections, N's p orbital along the axis of Vzz holds 1.55 electrons, and the two across it 1.23 each on average. These counts move charge from anions to cations, so they compare only between sites with like neighbours, and to about 0.03 electron. In our tests such counts followed large changes of a gradient, but not always those of about 10%.", "Where the asymmetry is near 1, Vzz's sign and axis say little.", "The remaining notes are on the crystal's structure and ground state.", "Its volume ends 8% smaller and its cell's b ends 6% shorter than in the measured structure from which it began. The calculation leaves out thermal and zero-point expansion."]}, "run_times": {"this_property": ["r²SCAN+rVV10 single point with electric field gradients (58 atoms, 80 k-points): 17 s on 16 vCPUs (Intel Xeon).", "r²SCAN+rVV10 single point (58 atoms, 80 k-points): 42 s on 16 vCPUs (Intel Xeon).", "Together these used 16 vCPU-minutes."]}}